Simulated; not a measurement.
{"formula": "SrSnV2O8", "space_group": "P-3m1", "property": "refractive index and optical absorption", "method": {"name": "r²SCAN by independent particles, moved to HSE06's gap, without excitons, local fields, phonons or spin–orbit coupling", "program": "dft", "known_error": "In our tests on 54 crystals with direct gaps over 1.2 eV, it missed the refractive index measured below the gap by 3% on average, while Abbe numbers were about a quarter too high, and absorption near the edge was often only half the measured."}, "notes": ["The onsets share the error of HSE06's gap. In our tests on 35 oxides of early transition metals to which it gave over 4 eV, HSE06's gap was always wider than the measured one, mostly an edge of absorption, by 1.0 eV on average.", "The remaining notes are on the crystal's structure and ground state.", "In our tests on thirteen oxides of pentavalent V, the gap in r²SCAN was from 13% narrower than the measured one to 30% wider, and more often wider."], "caution": "The crystal's structure or ground state is in some doubt; see the notes after the results.", "structure": {"cell": {"a": 5.564, "c": 6.874}, "sites": [["Sr", "1a", 0, 0, 0], ["Sn", "1b", 0, 0, 0.5], ["V", "2d", "1/3", "2/3", 0.2363], ["O", "2d", "1/3", "2/3", 0.999], ["O", "6i", 0.1617, 0.8383, 0.3102]], "relaxed_in": "r²SCAN", "starting_structure": "a calculated one from the Alexandria database"}, "values": {"refractive_index_at_long_wavelengths": 1.89, "electronic_permittivity": 3.56, "refractive_index_at_589_nm": 1.93, "refractive_index_at_589_nm_by_polarisation": {"across c": 1.91, "along c": 1.99}, "birefringence_at_long_wavelengths": 0.079, "birefringence_at_589_nm": 0.082, "abbe_number": 28, "onset_of_direct_absorption_at_1_per_μm_eV": 5.12, "onset_above_band_gap_eV": 0.29, "onset_of_direct_absorption_at_10_per_μm_eV": 5.28, "direct_absorption_at_589_nm_per_μm": 0, "efficiency_of_an_ideal_solar_cell_0.5_μm_thick_by_direct_absorption_percent": 0.0}, "ground_state": {"method": "r²SCAN", "program": "dft", "energy_above_hull_meV_per_atom": 33, "magnetic_order": "none"}, "notes_on_the_results": {"notes": ["Every transition is moved up by 1.18 eV, which makes the least direct gap 4.98 eV, as in HSE06. The band gap in HSE06 is 4.83 eV, and without phonons nothing is absorbed between the two.", "The transition across r²SCAN's least direct gap, at M, is forbidden or nearly so: its Kane energy 2|p|²/m is under 0.01 eV. The first transition at that point whose mean Kane energy is 1 eV or more lies 1.51 eV higher.", "Some polarisation reaches 1 per μm at 5.10 eV, and at 5.20 eV all of them do, a spread of 0.10 eV. By axis, it is first reached at 5.10 eV across c and 5.20 eV along c.", "Up to 12 eV, the mean ε₂, smoothed by 0.1 eV, has 5 peaks, of which the lowest in energy and the most prominent are 4.3 at 5.6 eV, 5.3 at 7.7 eV, 4.7 at 9.2 eV and 5.2 at 9.7 eV.", "The remaining notes are on the crystal's structure and ground state.", "The crystal lies 33 meV per atom above another structure of this formula, one built by analogy with a form of SrSnP₂O₈, in space group C2/c."]}, "run_times": {"this_property": ["HSE06 single point with band energies (12 atoms, 36 k-points, bands at 4 k-points): 16 s on 16 vCPUs (AMD EPYC).", "r²SCAN single point with independent-particle optics (12 atoms, 100 k-points, 103 bands, k·p interpolation between the k-points): 47 s on 4 vCPUs (AMD EPYC).", "r²SCAN single point with independent-particle optics (12 atoms, 100 k-points, 1 k-point for the optics, 38 empty bands): 12 s on 4 vCPUs (AMD EPYC).", "Together these used 8.2 vCPU-minutes."]}}